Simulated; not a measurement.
{"formula": "YRh3O6", "space_group": "Cmmm", "property": "phonon spectrum", "method": {"name": "harmonic phonons by finite displacements in r²SCAN", "program": "Our DFT code for the forces and phonopy 4.13 for the interpolation, with our own scripts for the force constants and sums", "known_error": "In our tests of r²SCAN, 11 of 136 crystals with a measured structure had an imaginary mode, and in 7 crystals whose lowest mode was at 20i to 73i cm⁻¹, VASP's lay within 9 cm⁻¹ of it."}, "notes": ["The force constants are from frozen waves at 6 distinct wavevectors, on a superlattice that is at least 12 Å across.", "In its magnetic state the force constants repeat in a cell 2 times the primitive one, in which modes are counted.", "The electrons are smeared by 0.15 eV, which weakens any anomaly that comes from the Fermi surface.", "The modes are counted in a larger cell than the crystal's primitive one, and each wave holds several of the crystal's own. So Γ, the zone's boundary and a wave that doubles the cell are here the larger cell's, and no frequency counts as the crystal's value at one of those.", "The k-points can move a metal's low modes far: in our tests a denser mesh raised one by half in one metal, and made a large imaginary one real in another.", "The spectrum is that of this magnetic state, and weak moments that the real metal lacks could hide an instability.", "A negative frequency is an imaginary one.", "Wavevectors q are in the reciprocal axes of the conventional cell.", "The remaining notes are on the crystal's structure and ground state.", "Without a U, r²SCAN can turn an insulating oxide or halide with moments into a metal.", "r²SCAN can give a metal moments that are too large, or that the real one lacks, and can choose the wrong order."], "caution": "Some of these results are doubtful; see the notes after them.", "structure": {"cell": {"a": 7.114, "b": 10.032, "c": 3.256}, "sites": [["Y", "2a", 0, 0, 0], ["Rh", "2b", 0.5, 0, 0], ["Rh", "4f", 0.25, 0.25, 0.5], ["O", "4j", 0, 0.1547, 0.5], ["O", "8p", 0.2021, 0.3685, 0]], "relaxed_in": "r²SCAN", "starting_structure": "a calculated one from the Alexandria database"}, "values": {"has_imaginary_modes": true, "most_imaginary_frequency_cm-1": -37, "most_imaginary_at": "q = (0, 1, 0), in the larger cell", "highest_frequency_cm-1": 721, "dispersion_in_the_larger_cell_cm-1": {"(ζ, 0, 0)": {"ζ = 0": [-27, 0, 0, 0, 94, 110, 134, 136, 143, 144, 161, 174, 176, 189, 190, 195, 222, 235, 248, 260, 271, 273, 278, 279, 289, 292, 293, 317, 366, 386, 387, 404, 405, 408, 412, 413, 416, 416, 474, 478, 487, 515, 525, 532, 547, 548, 550, 569, 572, 584, 589, 592, 593, 621, 646, 653, 667, 689, 703, 721], "ζ = 1/2*": [45, 67, 78, 100, 104, 106, 119, 139, 140, 154, 182, 182, 183, 186, 194, 198, 213, 223, 225, 230, 243, 257, 267, 299, 302, 305, 310, 330, 374, 376, 389, 399, 412, 414, 422, 431, 439, 441, 451, 465, 470, 474, 502, 529, 535, 541, 553, 567, 580, 586, 590, 594, 601, 635, 649, 656, 666, 687, 705, 713], "ζ = 1": [-37, 67, 82, 82, 88, 107, 115, 130, 163, 168, 170, 177, 192, 193, 200, 200, 210, 215, 226, 232, 251, 254, 299, 304, 311, 315, 321, 332, 349, 355, 360, 378, 407, 429, 440, 442, 455, 464, 469, 488, 492, 492, 497, 498, 518, 528, 536, 568, 576, 580, 593, 598, 600, 645, 652, 658, 666, 685, 702, 704]}, "(0, ζ, 0)": {"ζ = 0": [-27, 0, 0, 0, 94, 110, 134, 136, 143, 144, 161, 174, 176, 189, 190, 195, 222, 235, 248, 260, 271, 273, 278, 279, 289, 292, 293, 317, 366, 386, 387, 404, 405, 408, 412, 413, 416, 416, 474, 478, 487, 515, 525, 532, 547, 548, 550, 569, 572, 584, 589, 592, 593, 621, 646, 653, 667, 689, 703, 721], "ζ = 1/2*": [-32, 46, 56, 98, 98, 109, 116, 138, 141, 143, 154, 177, 177, 186, 195, 205, 223, 229, 243, 249, 254, 265, 281, 284, 299, 302, 317, 338, 343, 365, 373, 399, 407, 428, 431, 432, 442, 444, 451, 468, 472, 509, 513, 524, 534, 543, 554, 570, 578, 579, 592, 597, 597, 610, 651, 653, 688, 688, 702, 704], "ζ = 1": [-37, 67, 82, 82, 88, 107, 115, 130, 163, 168, 170, 177, 192, 193, 200, 200, 210, 215, 226, 232, 251, 254, 299, 304, 311, 315, 321, 332, 349, 355, 360, 378, 407, 429, 440, 442, 455, 464, 469, 488, 492, 492, 497, 498, 518, 528, 536, 568, 576, 580, 593, 598, 600, 645, 652, 658, 666, 685, 702, 704]}, "(0, 0, ζ)": {"ζ = 0": [-27, 0, 0, 0, 94, 110, 134, 136, 143, 144, 161, 174, 176, 189, 190, 195, 222, 235, 248, 260, 271, 273, 278, 279, 289, 292, 293, 317, 366, 386, 387, 404, 405, 408, 412, 413, 416, 416, 474, 478, 487, 515, 525, 532, 547, 548, 550, 569, 572, 584, 589, 592, 593, 621, 646, 653, 667, 689, 703, 721], "ζ = 1/8*": [8, 32, 32, 83, 93, 110, 135, 137, 145, 145, 162, 165, 169, 200, 202, 217, 223, 243, 248, 248, 253, 261, 269, 273, 280, 301, 304, 307, 369, 372, 376, 399, 408, 414, 414, 423, 425, 429, 465, 473, 494, 512, 522, 537, 538, 547, 560, 574, 574, 585, 587, 593, 598, 629, 640, 648, 663, 676, 706, 718], "ζ = 1/4": [39, 42, 76, 77, 108, 108, 128, 130, 134, 137, 178, 181, 205, 207, 222, 222, 236, 237, 237, 238, 241, 243, 249, 252, 276, 277, 337, 340, 345, 349, 380, 384, 407, 414, 421, 441, 445, 448, 453, 457, 503, 504, 522, 523, 544, 546, 572, 574, 576, 585, 586, 592, 615, 617, 650, 650, 653, 656, 711, 713]}}, "density_of_states": {"bin_width_cm-1": 40, "percent_of_modes": [1, 3, 6, 6, 9, 7, 8, 5, 4, 5, 7, 8, 3, 7, 9, 3, 4, 5, 0], "percent_imaginary": 0.3}, "mean_frequency_cm-1": null, "zero_point_energy_meV_per_atom": null, "vibrational_entropy_J_per_K_mol_atoms": null, "isochoric_heat_capacity_J_per_K_mol_atoms": null}, "ground_state": {"method": "r²SCAN", "program": "our DFT code", "energy_above_hull_meV_per_atom": 40, "magnetic_order": "antiferromagnetic"}, "notes_on_the_results": {"notes": ["The imaginary modes weren't calculated again with more k-points, although too few can make one where the bands are steep.", "There are imaginary modes at 2 of the 6 wavevectors that were calculated. The lowest calculated mode is 37i cm⁻¹ at the zone-boundary point q = (0, 1, 0). It has 94% of its kinetic energy on Y, and moves the atoms mostly along a. Y moves furthest. So in r²SCAN the crystal would distort at 0 K, but that functional can invent such a mode in a magnetic metal. In our test it gave a stable ferromagnet (hcp Co) a mode of about 250i cm⁻¹ in two codes, where PBEsol has a real one at 266 cm⁻¹.", "At Γ the optical modes are at 27i, 94, 110, 134, 136, 143, 144, 161, 174, 176, 189, 190, 195, 222, 235, 248, 260, 271, 273, 278, 279, 289, 292, 293, 317, 366, 386, 387, 404, 405, 408, 412, 413, 416, 416, 474, 478, 487, 515, 525, 532, 547, 548, 550, 569, 572, 584, 589, 592, 593, 621, 646, 653, 667, 689, 703 and 721 cm⁻¹.", "On the zone's boundary, where a wave doubles the cell, the lowest mode at each point is 37i cm⁻¹ at q = (0, 1, 0), 39 cm⁻¹ at q = (0, 0, 1/4), 44 cm⁻¹ at q = (1/2, 1/2, 0), 50 cm⁻¹ at q = (0, 1, 1/4) and 78 cm⁻¹ at q = (1/2, 1/2, 1/4).", "The sums over the modes don't count as values, since they need every mode to be real. With every imaginary mode, which is 0.3% of all, taken as a real one of the same size, the sums over the zone give a mean frequency of 371 cm⁻¹, a zero-point energy of 69.0 meV per atom, and at 298 K an entropy of 18.5 and a heat capacity of 18.7 J/(K·mol of atoms).", "It's calculated as a metal, without LO–TO splitting, so if the real crystal has a gap, the top of each band of modes may be too low.", "The forces are those of its calculated antiferromagnetic order at 0 K.", "The dispersion's lines are in the reciprocal axes of the conventional cell, and run from Γ up to the wave that doubles the cell in which modes are counted, so each point also has the modes that are folded onto it. A point with * is interpolated, which is least sure for the lowest branches, and can make a real mode imaginary.", "The remaining notes are on the crystal's structure and ground state.", "A non-collinear magnetic order, of which none was calculated, is likely to be lower.", "In its magnetic order, a distortion shifts atoms by up to 0.03 Å, which is averaged out in the structure that is given.", "The ground state leaves out spin–orbit coupling, which is strong on Rh, and can change or remove the moments, and with them the order and any gap."]}, "run_times": {"this_property": ["Our DFT code, r²SCAN single point, 85 runs (spin-polarised): from 55 s (40 atoms, 108 k-points) to 5.8 min (80 atoms, 54 k-points) on 16 vCPUs, summing to 5.5 h.", "phonopy, phonon spectrum and thermal properties from given force constants (20 atoms): 2 s on 4 vCPUs (AMD EPYC).", "phonopy, phonon density of states from given force constants (20 atoms): 2 s on 4 vCPUs (AMD EPYC).", "phonopy, phonon dispersion from given force constants (20 atoms): 2 s on 4 vCPUs (AMD EPYC).", "Together these used 87 vCPU-hours."]}}